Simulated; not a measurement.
{"formula": "Mg3(PO4)2", "space_group": "P2_1/c", "property": "relaxed structure and ground state", "method": {"name": "revPBE", "program": "dft", "in_general": "The crystal is relaxed with density functional theory in a plane-wave PAW code, using revPBE, a GGA functional, with spin. DFT starts from a learned potential's guess (PET-MAD or PET-OMat) where that lies near the starting structure, and from the starting structure too where the guess goes far. A few collinear magnetic orders are tried wherever a moment survives, and the relaxation keeps the starting symmetry unless such an order lowers it. All this is at 0 K, for perfectly ordered crystals, without zero-point energy, spin–orbit coupling, a Hubbard U or long-range dispersion forces."}, "structure": {"cell": {"a": 5.152, "b": 8.449, "c": 9.041, "beta": 120.06}, "sites": [["Mg", "2a", 0, 0, 0], ["Mg", "4e", 0.021, 0.1445, 0.6091], ["P", "4e", 0.3249, 0.6946, 0.2953], ["O", "4e", 0.1718, 0.639, 0.7349], ["O", "4e", 0.1855, 0.5764, 0.1416], ["O", "4e", 0.2457, 0.6449, 0.4339], ["O", "4e", 0.3308, 0.1987, 0.1297]], "relaxed_in": "revPBE", "starting_structure": "a measured one from the Crystallography Open Database", "before_relaxation": {"space_group": "P2_1/c", "cell": {"a": 5.071, "b": 8.282, "c": 8.832, "beta": 120.93}, "sites": [["Mg", "2a", 0, 0, 0], ["Mg", "4e", 0.0175, 0.1432, 0.6095], ["P", "4e", 0.3359, 0.6946, 0.3004], ["O", "4e", 0.1878, 0.6371, 0.7408], ["O", "4e", 0.1914, 0.5759, 0.1455], ["O", "4e", 0.2599, 0.6446, 0.4411], ["O", "4e", 0.3226, 0.1995, 0.1262]]}}, "values": {"volume_Å3_per_atom": 13.1, "density_g_per_cm3": 2.56, "formation_energy_eV_per_atom": -2.481, "band_gap_eV": 5.16, "least_direct_gap_eV": 5.18, "magnetic_order": "none"}, "measured": ["Measured at 296 K: a = 5.071 Å, b = 8.282 Å, c = 8.832 Å and β = 120.93° (Hong et al., Acta Crystallographica C, 2010; COD 2017953). The relaxed volume is 7.0% larger. In the measured cell, the relaxed fractional coordinates put every atom within 0.08 Å of its measured place."], "notes_on_the_results": {"notes": ["Relaxed Mg₃(PO₄)₂: space group P2_1/c, 26 atoms in the primitive cell, 13.10 Å³ per atom, 2.56 g/cm³", "Neighbours: Mg1 has 6 O (2 at 2.05, 2 at 2.19 and 2 at 2.26 Å) [MgO₆ octahedron, angles 80 to 100°]. Mg2 has 5 O at 2.01 to 2.16 Å. P has 4 O (1 at 1.55, 2 at 1.56 and 1 at 1.57 Å). O1, O2 and O3 have 1 P at 1.56 to 1.57 Å and 2 Mg at 2.01 to 2.19 Å. O4 has 1 P at 1.55 Å and 2 Mg at 2.01 and 2.26 Å. The shortest Mg–Mg distance is 3.08 Å.", "Formation energy: −2.481 eV per atom, from hcp Mg (space group P6_3/mmc), black P (space group Cmce; measured enthalpies usually start from red P or else from white P, which lies higher) and O₂ molecules.", "Magnetism: no moments survive from a start with parallel spins.", "Band gap (revPBE): 5.16 eV, indirect, from a point near k = (0, 0, 0.33) to Γ. At their nearest, the two edges' k-points lie 0.27 Å⁻¹ apart. The least direct gap is 5.18 eV, at Γ. Here k is in the reciprocal axes of the conventional cell."]}, "run_times": {"this_calculation": ["revPBE single point (26 atoms, 36 k-points, spin-polarised): 21 s on 4 vCPUs (AMD EPYC).", "revPBE single point (26 atoms, 112 k-points): 5 s on 16 vCPUs (AMD EPYC).", "revPBE relaxation (26 atoms, 36 k-points, 7 steps): 7 s on 16 vCPUs (AMD EPYC).", "revPBE single point with band energies, 2 runs (26 atoms, 36 k-points): 6 s (bands at 31 k-points) and 7 s (bands at 86 k-points) on 16 vCPUs (AMD EPYC).", "Together these used 8.1 vCPU-minutes."]}}